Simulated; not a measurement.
{"formula": "LaCrAl4", "space_group": "Pmma", "property": "orbital make-up of the electronic states", "method": {"name": "r²SCAN, with Löwdin's projections of the states", "program": "our DFT code", "known_error": "In our tests on 61 crystals, our DFT code and VASP agreed within 0.05 eV on a centre and 1 point on a share nine times in ten, but another choice of orbitals often changes a share by 10 to 60% of itself, and typically moves a centre by 0.1 eV, or by 0.3 for an early metal's d and 0.7 for a metal's p."}, "notes": ["Our DFT code projects the states on free atoms' orbitals, made orthogonal by Löwdin's method, and our own script averages over energy, so counts and shares are approximate.", "A shell's centre is the mean energy of the middle 80% of its filled states, over all its element's atoms, and its marks are the means around their 10% and 90% points. Its count includes its share of the bonds, so a formally empty shell has one too.", "Energies are from the Fermi level, and states are counted down to −12 eV, or −17 for La 5d, Cr 3d and Al 3p. A shell may have gaps between its marks, so its centre is a mean and needn't be a level. Weight in a distant band can pull a mark far out, and the centre too.", "Densities of states are of both spins, and are converged to about 5%, except beside narrow peaks and in dips. Those at the Fermi level are averaged over about 0.1 eV, so beside a steep edge they take in its tail.", "The rest of the states lies in shells that aren't named, such as most elements' outer s, or in no orbital, as between the atoms. Most metals' empty p shells aren't projected on, so their neighbours' counts and shares take in part of that weight.", "The d shell of La is wide enough to take in part of the neighbours' states, so its weight in the filled states and at the Fermi level can be too high.", "The f shell of La is empty in the free atom, so its count is mixed in from other states, and its weight in the filled states and at the Fermi level depends much on the projection.", "The remaining notes are on the crystal's structure and ground state.", "r²SCAN puts the magnetic metals Cr, Fe and Co too low in energy beside many of their compounds, so one that has been made can seem unstable, most of all where that element is among its competing phases.", "r²SCAN can give a metal moments that are too large, or that the real one lacks, and can choose the wrong order."], "structure": {"cell": {"a": 7.912, "b": 4.184, "c": 7.046}, "sites": [["La", "2e", 0.25, 0, 0.3768], ["Cr", "2e", 0.25, 0, 0.7956], ["Al", "2a", 0, 0, 0], ["Al", "2f", 0.25, 0.5, 0.0381], ["Al", "4j", 0.0605, 0.5, 0.706]], "relaxed_in": "r²SCAN", "starting_structure": "a calculated one from the Alexandria database"}, "values": {"filled_shells": {"La 5d": {"electrons_per_atom": 2.4, "centre_eV": -2.31, "lower_mark_eV": -5.4, "upper_mark_eV": -0.6}, "La 4f": {"electrons_per_atom": 0.2, "centre_eV": -1.39, "lower_mark_eV": -3.7, "upper_mark_eV": -0.3}, "Cr 3d": {"electrons_per_atom": 5.3, "centre_eV": -2.06, "lower_mark_eV": -4.0, "upper_mark_eV": -0.7}, "Al 3p": {"electrons_per_atom": 2.1, "centre_eV": -3.13, "lower_mark_eV": -7.2, "upper_mark_eV": -0.8}}, "states_at_the_fermi_level_per_eV_per_atom": 0.28, "mean_states_per_eV_per_atom_in_ranges_from_the_fermi_level": {"−1.5 to 0 eV": 0.55, "−0.3 to 0 eV": 0.27, "0 to 0.3 eV": 0.34, "0 to 1.5 eV": 0.55}, "shares_at_the_fermi_level_percent": {"Al 3p": 36, "Cr 3d": 33, "La 5d": 17, "La 4f": 5, "the rest": 10}, "states_at_the_fermi_level_per_eV_per_atom_of_its_element": {"La 5d": 0.28, "La 4f": 0.081, "Cr 3d": 0.56, "Al 3p": 0.15}}, "ground_state": {"method": "r²SCAN", "program": "our DFT code", "energy_above_hull_meV_per_atom": 95, "magnetic_order": "ferromagnetic"}, "notes_on_the_results": {"notes": ["Within 1.5 eV of the Fermi level the density of states, per eV and atom and averaged over about 0.1 eV, is highest (0.86) at the upper end of that range. Within 1.5 eV of the Fermi level it is lowest (0.26) at −0.10 eV."]}, "run_times": {"this_property": ["Our DFT code, r²SCAN single point with density of states (12 atoms, 225 k-points, 1,440-point k-mesh for the density of states, spin-polarised): 53 s on 16 vCPUs (AMD EPYC)."]}}